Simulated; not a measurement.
{"formula": "LiMo6Se8", "space_group": "R-3", "property": "magnetic ground state among collinear orders", "method": {"name": "r²SCAN", "program": "dft", "known_error": "On metals with no moment on V to Ni or in an f shell in our tests, it told rightly whether a magnet has a net moment or is an antiferromagnet in 4 of 7, gave moments to 7 of 18 that have no magnetic order, and made weak magnets' moments several times too large. Its competing phases and elements may have used any of our builds. Put on one zero, their energies agreed within 0.13 meV per atom in nine of ten, but about one magnetic run in fifty ended in another state."}, "structure": {"cell": {"a": 9.772, "c": 11.375}, "sites": [["Li", "3a", 0, 0, 0], ["Mo", "18f", 0.0162, 0.1647, 0.4018], ["Se", "6c", 0, 0, 0.2241], ["Se", "18f", 0.0099, 0.3784, 0.2525]], "relaxed_in": "r²SCAN", "starting_structure": "a calculated one from the Materials Project"}, "values": {"magnetic_order": "none", "kind_of_order_is_decided_in_this_method": true, "net_moment_μB_per_formula_unit": 0.0}, "ground_state": {"method": "r²SCAN", "program": "dft", "energy_above_hull_meV_per_atom": 25}, "notes_on_the_results": {"notes": ["No lower state came from starting with parallel or opposed spins."]}}